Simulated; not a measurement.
{"formula": "Ga2SeS2", "space_group": "Imm2", "property": "spin–orbit splittings at the band edges", "method": {"name": "r²SCAN with spin–orbit coupling", "program": "dft", "known_error": "In our tests on 11 semiconductors with no atom heavier than tellurium, r²SCAN's split-off energies were typically 5% under the measured ones (in Carrier and Wei, arXiv:cond-mat/0403409), while its gaps are usually too narrow, and its spin splittings have had only one test against measurement (Sakano et al., arXiv:1205.3005)."}, "notes": ["The bands, and so the gap, were made self-consistent with spin–orbit coupling, with no atom moved.", "Coordinates of k are in the reciprocal axes of the conventional cell.", "The remaining notes are on the crystal's structure and ground state.", "The gap in r²SCAN is typically 20 to 30% too narrow, by our tests."], "values": {"r²SCAN_gap_without_the_coupling_eV": 1.12, "r²SCAN_gap_with_the_coupling_eV": 1.12, "valence_top_at": "zone-boundary point k = (0, 1, 0)", "conduction_bottom_at": "Γ", "valence_spin_splitting_meV": 0, "valence_spin_splitting_coefficient_α_eV_Å": "under 0.05", "conduction_spin_splitting_meV": 0, "conduction_spin_splitting_coefficient_α_eV_Å": 0.17}, "structure": {"cell": {"a": 3.703, "b": 11.458, "c": 5.411}, "sites": [["Ga", "4d", 0, 0.1619, 0], ["Se", "2a", 0, 0, 0.2591], ["S", "4d", 0, 0.3308, 0.2391]], "relaxed_in": "r²SCAN", "starting_structure": "a calculated one, made by putting other elements into a structure from the Materials Project or the Crystallography Open Database and relaxing it with the learned potential PET-OMat"}, "ground_state": {"method": "r²SCAN", "program": "dft", "energy_above_hull_meV_per_atom": 15, "magnetic_order": "none"}, "notes_on_the_results": {"notes": ["Without the coupling, neither edge is a threefold level that lies clear of the other bands, so no split-off energy is given.", "Spins at the valence edge: the band's two branches lie within 1 meV of each other. Near the zone-boundary point k = (0, 1, 0) they have no splitting that is linear in k, or one with a coefficient under 0.05 eV Å. The fit gives about 0.011, which is too small to be resolved here.", "Spins at the conduction edge: the band's two branches lie within 1 meV of each other. Near Γ they part by 2αk, with a linear coefficient α of 0.17 eV Å along [1 0 0], 0.11 along [0 1 0], and next to nothing at right angles to both. The spins circle round the point at right angles to k, in Rashba's pattern. Their component along any one axis makes up at most 68% of their squared length, with each direction of k weighted by its splitting squared. Rashba's pattern makes up 97% of the spins' squared length, with the same weights.", "The remaining notes are on the crystal's structure and ground state.", "The crystal lies 15 meV per atom above another structure of this formula, one built by analogy with a form of Ga₂TeS₂, in space group I4_1md."]}, "run_times": {"this_property": ["r²SCAN+SOC single point with band energies (5 atoms, 72 k-points, with a search for the band edges over many further k-points): 12 s on 16 vCPUs (AMD EPYC)."]}}